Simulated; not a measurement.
{"formula": "Ba2RhBi6", "space_group": "P-3m1", "property": "optical response and colour of a metal", "method": {"name": "r²SCAN+rVV10", "program": "dft", "known_error": "In our tests on 21 metals, its reflectance near 633 nm missed the measured one by 4 percentage points in the median, but by 19 to 28 in copper, TiN and AuAl₂, and in an earlier test by 38 in VN."}, "notes": ["The spectrum is that of independent particles, without local fields or spin–orbit coupling. The free electrons' damping isn't calculated, but taken as 0.1 eV. The transitions between bands are smeared by 0.1 eV, and their lifetimes, which would smooth peaks and dips, are left out.", "A reflectance is a flat surface's at normal incidence, and the colour is that of its mirror reflection in daylight. They and ε are means over polarisations. The film is free-standing and has that mean ε, and the sunlight is AM1.5G. The sphere is far smaller than the wavelength, and a value for a range is a mean over photon energy.", "The lowest plasmon is taken as the first energy at which ε₁ rises through zero with an ε₂ under 2, or under 5 if that zero is sharp. The strongest peak of energy loss can lie far higher. Over 8 eV ε₁ often grazes zero, so the plasmon can be many eV wide, and another zero could have counted. Its energy hasn't been tested against measurement."], "values": {"unscreened_plasma_energy_of_free_electrons_eV": 3.54, "least_unscreened_plasma_energy_over_polarisations_eV": 2.78, "polarisation_of_plasmon_and_onset": "across c", "lowest_plasmon_eV": 10.34, "interband_onset_eV": null, "reflectance_percent": {"450 nm": 55, "550 nm": 61, "633 nm": 64, "650 nm": 64}, "permittivity_at_633_nm": {"ε1": -6.3, "ε2": 23}, "interband_ε2": {"0.5 eV": 83, "0.75 eV": 57, "1 eV": 34, "1.25 eV": 31, "1.5 eV": 26, "2 eV": 22, "3 eV": 11, "5 eV": 6.1}, "plasmonic_quality_−ε1/ε2_at_633_nm": 0.27, "colour_CIELAB": {"L*": 82, "a*": 1, "b*": 5, "C*": 5}, "sunlight_absorbed_by_an_opaque_piece_percent": 37, "daylight_through_a_10_nm_film_percent": 23, "width_of_hyperbolic_range_eV": 0.0, "absorption_of_a_small_sphere_in_water_um2_per_um3": {"400 to 700 nm": 18, "700 to 1350 nm": 4.5}, "mean_interband_ε2_from_800_to_2500_nm": 43}, "structure": {"cell": {"a": 7.319, "c": 6.096}, "sites": [["Ba", "2d", "1/3", "2/3", 0.2183], ["Rh", "1a", 0, 0, 0], ["Bi", "6i", 0.1683, 0.8317, 0.713]], "relaxed_in": "r²SCAN+rVV10", "starting_structure": "a calculated one from the Alexandria database"}, "ground_state": {"method": "r²SCAN+rVV10", "program": "dft", "energy_above_hull_meV_per_atom": 77, "magnetic_order": "none"}, "notes_on_the_results": {"notes": ["The free electrons' plasma energy is 3.54 eV (3.9 across c and 2.8 along c). The plasmon is given for light polarised across c, where the crystal conducts best. With the transitions between bands, the lowest plasmon lies at 10.34 eV, where that polarisation's ε₁ rises through zero and ε₂, with the free electrons' part, is 1.1.", "For light polarised across c, the ε₂ of the transitions between bands is already over 1 at 0.3 eV, the lowest energy that is looked at, so no onset is given. A clear window, in which it stays under 1 just above the plasmon, is looked for only where the plasmon lies under 5 eV.", "At 633 nm, by axis, ε is −10 + 17i across c and 1.8 + 35i along c. Depending on the polarisation, it reflects 65% across c and 62% along c, a contrast of 4 points by the unrounded values.", "The absorption of a small sphere of it in water has no strong, clear peak between 0.5 and 5 eV, but rises to 88 μm² per μm³ by 5 eV. The sphere's plasmon needs ε₁ near −3.5 and a small ε₂.", "From 0.83 eV to 1.98 eV, ε₁ is negative for one polarisation and positive for another. But to count as hyperbolic it has to be larger in size than ε₂ in both, and no such range is 0.05 eV wide. Within that stretch it comes nearest at 1.64 eV, where ε is −11 + 22i across c and 11 + 27i along c."]}, "run_times": {"this_property": ["r²SCAN+rVV10 single point with independent-particle optics (9 atoms, 243 k-points, 156 bands, k·p interpolation between the k-points): 53 s on 4 vCPUs (AMD EPYC)."]}}